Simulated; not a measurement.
{"formula": "La2SbS5Br", "space_group": "Pnma", "property": "refractive index and optical absorption", "method": {"name": "r²SCAN by independent particles, moved to HSE06's gap, without excitons, local fields, phonons or spin–orbit coupling", "program": "dft", "known_error": "In our tests on 54 crystals with direct gaps over 1.2 eV, it missed the refractive index measured below the gap by 3% on average, while Abbe numbers were about a quarter too high, and absorption near the edge was often only half the measured."}, "notes": ["The onsets share the error of HSE06's gap. In our tests on 150 semiconductors to which it gave 1 to 4 eV, HSE06 missed the measured gap by 0.3 eV on average, and was up to about 1 eV too narrow in ionic ones.", "Coordinates of k are in the reciprocal axes of the conventional cell.", "The remaining notes are on the crystal's structure and ground state.", "The gap in r²SCAN is typically 20 to 30% too narrow, by our tests."], "structure": {"cell": {"a": 9.002, "b": 5.473, "c": 18.072}, "sites": [["La", "4c", 0.1588, 0.25, 0.2003], ["La", "4c", 0.226, 0.25, 0.469], ["Sb", "4c", 0.0144, 0.25, 0.6674], ["S", "4c", 0.28, 0.25, 0.6413], ["S", "4c", 0.4269, 0.25, 0.9578], ["S", "4c", 0.4841, 0.25, 0.1556], ["S", "8d", 0.1513, 0.56, 0.827], ["Br", "4c", 0.0988, 0.25, 0.0285]], "relaxed_in": "r²SCAN", "starting_structure": "a calculated one from the Materials Project"}, "values": {"refractive_index_at_long_wavelengths": 2.76, "electronic_permittivity": 7.64, "refractive_index_at_589_nm": 3.47, "refractive_index_at_589_nm_by_polarisation": {"along a": 2.77, "along b": 4.59, "along c": 2.72}, "birefringence_at_long_wavelengths": 0.603, "birefringence_at_589_nm": 1.869, "abbe_number": null, "onset_of_direct_absorption_at_1_per_μm_eV": 2.19, "onset_above_band_gap_eV": 0.08, "onset_of_direct_absorption_at_10_per_μm_eV": 2.24, "direct_absorption_at_589_nm_per_μm": 0, "efficiency_of_an_ideal_solar_cell_0.5_μm_thick_by_direct_absorption_percent": 18.4}, "ground_state": {"method": "r²SCAN", "program": "dft", "energy_above_hull_meV_per_atom": 0, "magnetic_order": "none"}, "notes_on_the_results": {"notes": ["Every transition is moved up by 0.39 eV, which makes the least direct gap 2.12 eV, as in HSE06. That is also its band gap.", "The transition across r²SCAN's least direct gap, at the zone-boundary point k = (0, 0.5, 0.5), is forbidden or nearly so: its Kane energy 2|p|²/m is under 0.01 eV. The first transition at that point whose mean Kane energy is 1 eV or more lies 0.22 eV higher.", "Some polarisation reaches 1 per μm at 2.18 eV, and at 2.67 eV all of them do, a spread of 0.49 eV. By axis, it is first reached at 2.67 eV along a, 2.18 eV along b and 2.57 eV along c.", "Up to 9 eV, the mean ε₂, smoothed by 0.1 eV, has peaks of 7.2 at 2.4 eV, 8.5 at 4.6 eV and 9.9 at 6.1 eV.", "The mean index doesn't rise from 656 nm to 486, where it is 3.16 and 2.74, so it has no Abbe number.", "Sunlight (AM1.5G) offers 12.1 mA/cm² above the band gap of 2.12 eV, of which a film 500 nm thick on a mirror, with no reflection at its front, absorbs 11.0. With only the radiative loss of a perfect absorber with that gap, a film's efficiency would be 18.4%.", "Local fields, which are strong in a molecule or a molecular ion, would lower the index most along its bonds, and can halve the birefringence. If p, d or f levels of Sb form a band edge, spin–orbit coupling mixes them, which can brighten a weak or forbidden transition, though not one that parity forbids, and can shrink the spread between polarisations. r²SCAN misplaces the f levels of La, so the transitions from or to them are unreliable."]}, "run_times": {"this_property": ["HSE06 single point with band energies (36 atoms, 8 k-points, bands at 5 k-points): 43 s on 32 vCPUs (AMD EPYC).", "r²SCAN single point with independent-particle optics (36 atoms, 24 k-points, 12-point k-mesh for the optics, 406 bands, k·p interpolation between the k-points): 4.5 min on 4 vCPUs (AMD EPYC).", "r²SCAN single point with independent-particle optics (36 atoms, 24 k-points, 1 k-point for the optics, 158 empty bands): 31 s on 16 vCPUs (AMD EPYC).", "Together these used 49 vCPU-minutes."]}}